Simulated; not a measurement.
{"material": "amorphous La₀.₇Zr₀.₃O₁.₆₅ on monolayer WS₂", "family": "amorphous insulators on monolayer channels", "design": {"channel": "WS2", "host": "La", "guest": "Zr", "share": 0.3, "nitrogen": 0}, "what": "one periodic stack of partly crystallised La₀.₇Zr₀.₃O₁.₆₅ and monolayer WS₂, with two interfaces", "formula": "La28W12Zr12H8O70S24", "method": "A stack is periodic, with one perfect trigonal prismatic sheet of 12 formula units between the two faces of a film of the insulator. The film was melted and quenched alone by the learned potential PET-MAD, with every mass set to 25 u, and four hydrogens on each face, which extra anions balance (two H₂O in an oxide). Restraints kept it within 21 Å, the anions apart, and each hydrogen on an anion near its face. That potential, with D3's dispersion, laid the sheet on the film and set the stack's height. Then r²SCAN+rVV10 relaxed its atoms for up to about eight steps at Γ, and r²SCAN at one other k-point lined up the sheet and the film's middle by the potentials at their atoms. The insulator's edges are medians over 6 cells of the glass alone, which PET-MAD quenched and r²SCAN relaxed. They are from PBE0 with 1/ε∞ of exact exchange, in one snapshot of PET-MAD's zero-point and 300 K vibrations. The sheet is cut from the 2H crystal, as r²SCAN+rVV10 relaxes that. Its edges are the free sheet's in HSE06, each moved as spin–orbit coupling moves r²SCAN's. The code is our DFT code, but for the crystal, the spin–orbit shifts and the glass's ε∞, which are VASP's.", "check_against_measurements": {"summary": "This method failed its check, against 20 barriers for holes by photoemission on MoS₂ and WS₂ of one or more layers. A change of insulator was 1.31 eV off (root mean square), where 0.5 was allowed and predicting no change gives 1.28. The values were 1.0 eV off, and the worst, one each of TiO₂ and ZnO, 2.5 eV. Three changes of channel on silica were 0.95 eV off, against 0.57. Six conduction edges by internal photoemission were from 0.4 eV too low to 1.4 eV too high. These figures are from before hydrogen was tethered to the anions in the melt. The channel's gap, which the barrier for electrons subtracts, is unchecked, as are the density, the permittivity and the bonds.", "properties": {}}, "caveats": ["The barriers rest on the dipoles of the film's faces, which the potential and the assumed amount of hydrogen set, and the standard errors leave that out. The potential feels no long-range field, and nothing keeps a film unpolarised. So a stack's barriers are for the film's middle, between faces whose own can differ by 2 eV. An insulator that is grown on a sheet may meet it quite differently, and its screening of the sheet's gap isn't included.", "A stack has a gap if r²SCAN gives it over 0.3 eV at its one k-point. The others are averaged in, and the mean is unsound if they are the majority.", "By our own rule, a cell is partly crystallised if its cations' strongest Bragg peak is over half a perfect crystal's. Glassy ones have 0.15 to 0.4 of it, and some lie between.", "The hybrid's gaps of these glasses can miss those of real films by about 2 eV either way. Silica's is 9.9 eV against a measured 8.9 (Afanas'ev and Stesmans, 2000).", "The quick quench leaves defects in some films, such as molecules of water, or silicon with under four anions."], "caution": "Some of these results are doubtful; see the notes after them.", "this_stack": {"electron_barrier_ev": 3.097, "hole_barrier_ev": 0.28, "r2scan_gap_at_one_k_point_ev": 1.608}, "mean_of_all_stacks": {"electron_barrier_ev": 3.221, "hole_barrier_ev": 0.154, "percent_with_a_gap": 100.0}, "partly_crystallised": true, "strongest_bragg_peak_of_the_cations": 0.753, "closest_pair_across_without_hydrogen": {"atoms": "S–O", "angstrom": 2.94}, "hydrogens_on_no_anion": 0, "oxygens_with_two_or_more_hydrogens": 1, "quench_ps": 15.0, "structure_from_learned_potential": {"lattice_angstrom": [[10.97, 0.0, 0.0], [-5.485, 9.5, 0.0], [0.0, 0.0, 25.041]], "sites_fractional": [["W", 0.1532, 0.668, 0.0622], ["S", 0.8171, 0.3332, 0.0014], ["S", 0.818, 0.3343, 0.1253], ["W", 0.3191, 0.0005, 0.0623], ["S", 0.985, 0.6653, 0.0001], ["S", 0.9863, 0.6677, 0.1245], ["W", 0.1516, 0.1677, 0.0628], ["S", 0.8193, 0.8346, 0.0005], ["S", 0.8195, 0.8344, 0.1243], ["W", 0.3196, 0.5009, 0.0624], ["S", 0.9851, 0.1691, 0.001], ["S", 0.9851, 0.1677, 0.1252], ["W", 0.4855, 0.8336, 0.0619], ["S", 0.1518, 0.5002, 0.0005], ["S", 0.1528, 0.5012, 0.1249], ["W", 0.4845, 0.3334, 0.0622], ["S", 0.1524, 0.0013, 0.0002], ["S", 0.1518, 0.0004, 0.1248], ["W", 0.651, 0.6665, 0.062], ["S", 0.3174, 0.3333, 0.9997], ["S", 0.3181, 0.3341, 0.1249], ["W", 0.8183, 0.0018, 0.0625], ["S", 0.4857, 0.6669, 0.9993], ["S", 0.486, 0.6677, 0.1247], ["W", 0.6507, 0.1662, 0.0627], ["S", 0.319, 0.8343, 0.9995], ["S", 0.3196, 0.8342, 0.1245], ["W", 0.8183, 0.5006, 0.0627], ["S", 0.4853, 0.1672, 0.9999], ["S", 0.4845, 0.1673, 0.1247], ["W", 0.9864, 0.8336, 0.0621], ["S", 0.6522, 0.5002, 0.9999], ["S", 0.6513, 0.5008, 0.1244], ["W", 0.985, 0.3343, 0.0633], ["S", 0.6523, 0.0009, 0.9996], ["S", 0.6513, 0.0001, 0.1248], ["O", 0.7035, 0.5963, 0.8602], ["La", 0.7922, 0.7961, 0.7273], ["O", 0.6745, 0.2888, 0.3878], ["O", 0.0705, 0.3663, 0.3273], ["O", 0.1072, 0.1556, 0.2472], ["Zr", 0.2274, 0.3267, 0.2893], ["O", 0.3331, 0.3217, 0.8519], ["O", 0.9461, 0.3701, 0.8874], ["La", 0.9133, 0.5588, 0.8489], ["La", 0.0196, 0.7659, 0.6214], ["O", 0.9495, 0.4103, 0.4141], ["O", 0.4699, 0.8504, 0.3088], ["Zr", 0.8876, 0.7541, 0.4952], ["O", 0.2482, 0.2174, 0.7074], ["Zr", 0.553, 0.305, 0.3156], ["La", 0.0721, 0.4442, 0.7297], ["O", 0.638, 0.5018, 0.3497], ["O", 0.132, 0.6342, 0.8018], ["O", 0.9031, 0.6676, 0.7648], ["O", 0.6614, 0.5568, 0.6631], ["O", 0.3416, 0.8781, 0.7237], ["O", 0.3501, 0.9985, 0.4692], ["La", 0.2067, 0.7459, 0.4871], ["O", 0.0957, 0.6567, 0.6856], ["O", 0.5329, 0.5878, 0.5014], ["La", 0.5264, 0.4224, 0.4396], ["O", 0.408, 0.1115, 0.3465], ["La", 0.5399, 0.6315, 0.3092], ["Zr", 0.8338, 0.9811, 0.3753], ["O", 0.5827, 0.2837, 0.5014], ["La", 0.2895, 0.4239, 0.5525], ["O", 0.8607, 0.382, 0.7835], ["O", 0.012, 0.9703, 0.3483], ["O", 0.8084, 0.656, 0.564], ["O", 0.6255, 0.163, 0.7247], ["O", 0.128, 0.376, 0.6309], ["O", 0.3964, 0.3039, 0.5986], ["La", 0.2034, 0.0574, 0.4041], ["O", 0.2134, 0.9434, 0.8116], ["O", 0.9643, 0.5519, 0.3191], ["O", 0.247, 0.2656, 0.3615], ["La", 0.658, 0.7585, 0.5873], ["O", 0.2664, 0.5566, 0.4779], ["La", 0.8097, 0.1335, 0.7935], ["O", 0.0321, 0.1002, 0.8851], ["O", 0.4557, 0.821, 0.5108], ["La", 0.1426, 0.3576, 0.423], ["La", 0.4213, 0.4629, 0.6901], ["O", 0.811, 0.8843, 0.51], ["O", 0.8564, 0.413, 0.6441], ["O", 0.1551, 0.846, 0.2943], ["Zr", 0.1279, 0.782, 0.7506], ["La", 0.2805, 0.1006, 0.5411], ["O", 0.4301, 0.6011, 0.6128], ["O", 0.7412, 0.1386, 0.4776], ["O", 0.8981, 0.1844, 0.702], ["O", 0.1005, 0.9195, 0.6995], ["Zr", 0.4681, 0.6961, 0.4525], ["O", 0.5811, 0.174, 0.6217], ["O", 0.9144, 0.9735, 0.7907], ["La", 0.5258, 0.0061, 0.3904], ["O", 0.7739, 0.8217, 0.314], ["La", 0.8135, 0.8597, 0.872], ["Zr", 0.5144, 0.4987, 0.825], ["O", 0.2919, 0.2682, 0.4738], ["Zr", 0.9162, 0.1091, 0.5187], ["O", 0.781, 0.5723, 0.4487], ["La", 0.2171, 0.6581, 0.3207], ["O", 0.3327, 0.7651, 0.4033], ["O", 0.4354, 0.3722, 0.2754], ["O", 0.569, 0.6462, 0.7641], ["O", 0.7139, 0.3089, 0.2811], ["O", 0.0827, 0.3003, 0.7973], ["O", 0.2918, 0.9451, 0.6082], ["O", 0.0794, 0.1159, 0.5605], ["O", 0.804, 0.6425, 0.2345], ["O", 0.6636, 0.9306, 0.8425], ["O", 0.519, 0.378, 0.7627], ["La", 0.9962, 0.9308, 0.2584], ["O", 0.0389, 0.3225, 0.5166], ["La", 0.1685, 0.1353, 0.7977], ["La", 0.1864, 0.4063, 0.8765], ["O", 0.3124, 0.5421, 0.276], ["Zr", 0.8679, 0.3386, 0.3371], ["O", 0.0752, 0.8458, 0.5332], ["O", 0.5696, 0.9124, 0.6184], ["O", 0.8294, 0.1416, 0.5879], ["O", 0.9764, 0.0999, 0.4364], ["O", 0.4285, 0.554, 0.3919], ["O", 0.3164, 0.5948, 0.7178], ["O", 0.1307, 0.6151, 0.5758], ["O", 0.643, 0.8569, 0.4087], ["Zr", 0.984, 0.4076, 0.5876], ["La", 0.4559, 0.778, 0.7852], ["La", 0.5595, 0.0455, 0.5441], ["O", 0.3973, 0.592, 0.8482], ["O", 0.8551, 0.4299, 0.5337], ["Zr", 0.6984, 0.0849, 0.6677], ["La", 0.3815, 0.0886, 0.6847], ["O", 0.8613, 0.8817, 0.641], ["O", 0.786, 0.1171, 0.3473], ["La", 0.3252, 0.7355, 0.6426], ["La", 0.6583, 0.4093, 0.5869], ["La", 0.8829, 0.6759, 0.362], ["O", 0.0085, 0.8011, 0.8836], ["Zr", 0.7801, 0.337, 0.464], ["O", 0.6624, 0.9313, 0.7238], ["O", 0.0356, 0.8035, 0.4303], ["La", 0.0442, 0.1252, 0.6536], ["La", 0.729, 0.4185, 0.7238], ["H", 0.5109, 0.9023, 0.2765], ["H", 0.2431, 0.9324, 0.3015], ["H", 0.8217, 0.5641, 0.237], ["H", 0.7546, 0.6254, 0.2004], ["H", 0.0577, 0.8298, 0.9172], ["H", 0.9064, 0.3367, 0.9224], ["H", 0.1549, 0.8966, 0.8434], ["H", 0.0761, 0.0974, 0.918]]}, "structure_after_r2scan": {"lattice_angstrom": [[10.97, 0.0, 0.0], [-5.485, 9.5, 0.0], [0.0, 0.0, 25.041]], "sites_fractional": [["W", 0.1463, 0.6518, 0.0783], ["S", 0.8106, 0.3174, 0.0163], ["S", 0.8127, 0.3192, 0.1415], ["W", 0.3129, 0.9851, 0.0787], ["S", 0.9794, 0.6509, 0.0154], ["S", 0.9807, 0.6521, 0.1407], ["W", 0.1447, 0.1528, 0.0785], ["S", 0.8118, 0.8183, 0.0154], ["S", 0.8129, 0.8195, 0.1404], ["W", 0.3128, 0.4851, 0.0792], ["S", 0.9783, 0.1528, 0.0155], ["S", 0.9773, 0.1518, 0.1408], ["W", 0.4791, 0.8182, 0.0789], ["S", 0.1473, 0.485, 0.016], ["S", 0.1452, 0.4849, 0.1415], ["W", 0.4781, 0.3182, 0.0791], ["S", 0.1465, 0.9859, 0.0159], ["S", 0.1455, 0.9856, 0.1405], ["W", 0.6451, 0.6513, 0.0784], ["S", 0.3125, 0.319, 0.016], ["S", 0.3108, 0.3177, 0.1417], ["W", 0.8118, 0.9861, 0.078], ["S", 0.4787, 0.6515, 0.016], ["S", 0.4798, 0.6519, 0.1418], ["W", 0.6451, 0.1518, 0.0792], ["S", 0.3131, 0.8189, 0.0159], ["S", 0.3123, 0.8179, 0.1415], ["W", 0.8127, 0.4855, 0.0785], ["S", 0.4789, 0.1522, 0.0164], ["S", 0.4785, 0.1517, 0.142], ["W", 0.9792, 0.8178, 0.0778], ["S", 0.6447, 0.4842, 0.016], ["S", 0.6456, 0.4849, 0.1413], ["W", 0.9786, 0.3187, 0.0784], ["S", 0.6444, 0.9854, 0.0159], ["S", 0.6458, 0.9851, 0.1416], ["O", 0.7009, 0.5956, 0.8582], ["La", 0.799, 0.7988, 0.7208], ["O", 0.6774, 0.3053, 0.3805], ["O", 0.0685, 0.3627, 0.3189], ["O", 0.115, 0.1581, 0.2425], ["Zr", 0.2349, 0.3329, 0.2831], ["O", 0.3259, 0.3407, 0.8483], ["O", 0.9836, 0.4368, 0.9067], ["La", 0.911, 0.5663, 0.846], ["La", 0.0199, 0.7681, 0.6169], ["O", 0.9509, 0.425, 0.4039], ["O", 0.4659, 0.8596, 0.301], ["Zr", 0.8912, 0.7545, 0.4899], ["O", 0.2474, 0.2207, 0.7028], ["Zr", 0.5558, 0.3119, 0.3097], ["La", 0.0696, 0.4474, 0.72], ["O", 0.6381, 0.5135, 0.3428], ["O", 0.138, 0.6349, 0.7994], ["O", 0.9072, 0.6717, 0.7623], ["O", 0.6695, 0.5572, 0.6604], ["O", 0.3426, 0.8835, 0.721], ["O", 0.3487, 0.0043, 0.4607], ["La", 0.2116, 0.7528, 0.4815], ["O", 0.0973, 0.6612, 0.6823], ["O", 0.5303, 0.5866, 0.4932], ["La", 0.5207, 0.4167, 0.4323], ["O", 0.4114, 0.1202, 0.3423], ["La", 0.5473, 0.655, 0.3065], ["Zr", 0.8247, 0.9797, 0.3668], ["O", 0.5839, 0.2846, 0.4952], ["La", 0.2907, 0.4271, 0.5461], ["O", 0.8557, 0.3806, 0.7853], ["O", 0.9795, 0.925, 0.3509], ["O", 0.8083, 0.6615, 0.5586], ["O", 0.6297, 0.1637, 0.7197], ["O", 0.1295, 0.3819, 0.6241], ["O", 0.3971, 0.3068, 0.5939], ["La", 0.1962, 0.0489, 0.3968], ["O", 0.1984, 0.9432, 0.8104], ["O", 0.9652, 0.5499, 0.3054], ["O", 0.2402, 0.2558, 0.3536], ["La", 0.6622, 0.771, 0.5786], ["O", 0.2664, 0.5619, 0.4726], ["La", 0.8067, 0.1327, 0.784], ["O", 0.0197, 0.1035, 0.8851], ["O", 0.4732, 0.8372, 0.4979], ["La", 0.1446, 0.3628, 0.4148], ["La", 0.4252, 0.4663, 0.6843], ["O", 0.8167, 0.8878, 0.4996], ["O", 0.8628, 0.4183, 0.6385], ["O", 0.1625, 0.8574, 0.2918], ["Zr", 0.1316, 0.7868, 0.7478], ["La", 0.2825, 0.1047, 0.5351], ["O", 0.4366, 0.608, 0.6059], ["O", 0.7427, 0.146, 0.4681], ["O", 0.8997, 0.1889, 0.6926], ["O", 0.0994, 0.9195, 0.6967], ["Zr", 0.4648, 0.6924, 0.4445], ["O", 0.5852, 0.1808, 0.617], ["O", 0.9185, 0.978, 0.7866], ["La", 0.5208, 0.0095, 0.386], ["O", 0.7692, 0.8685, 0.2923], ["La", 0.819, 0.8671, 0.866], ["Zr", 0.5158, 0.5064, 0.8208], ["O", 0.2898, 0.2683, 0.4664], ["Zr", 0.9184, 0.1151, 0.5089], ["O", 0.7783, 0.5642, 0.4461], ["La", 0.2213, 0.665, 0.3132], ["O", 0.3324, 0.7667, 0.3956], ["O", 0.4395, 0.3753, 0.2674], ["O", 0.5758, 0.6504, 0.7589], ["O", 0.7124, 0.3103, 0.2735], ["O", 0.0778, 0.3062, 0.7904], ["O", 0.2916, 0.9486, 0.6037], ["O", 0.0818, 0.1246, 0.5524], ["O", 0.8426, 0.6484, 0.2468], ["O", 0.6682, 0.939, 0.8378], ["O", 0.5169, 0.3779, 0.76], ["La", 0.9906, 0.9286, 0.258], ["O", 0.0386, 0.3284, 0.5091], ["La", 0.1711, 0.1483, 0.794], ["La", 0.1881, 0.4484, 0.8604], ["O", 0.3195, 0.5501, 0.2688], ["Zr", 0.8681, 0.3362, 0.3289], ["O", 0.0767, 0.8534, 0.5286], ["O", 0.5664, 0.9162, 0.6124], ["O", 0.8215, 0.136, 0.5778], ["O", 0.9743, 0.1087, 0.4264], ["O", 0.4108, 0.5455, 0.3839], ["O", 0.3168, 0.5939, 0.7124], ["O", 0.1337, 0.6211, 0.5707], ["O", 0.639, 0.8336, 0.394], ["Zr", 0.9869, 0.415, 0.58], ["La", 0.467, 0.7888, 0.778], ["La", 0.5681, 0.0561, 0.5366], ["O", 0.4151, 0.6168, 0.8444], ["O", 0.8572, 0.4365, 0.5272], ["Zr", 0.6991, 0.0894, 0.6597], ["La", 0.3815, 0.0923, 0.6796], ["O", 0.8645, 0.8856, 0.634], ["O", 0.7725, 0.1199, 0.3438], ["La", 0.3277, 0.738, 0.6377], ["La", 0.6605, 0.4153, 0.5813], ["La", 0.8856, 0.6575, 0.3617], ["O", 0.0001, 0.7957, 0.8916], ["Zr", 0.7833, 0.348, 0.4566], ["O", 0.6677, 0.935, 0.717], ["O", 0.0441, 0.7879, 0.4278], ["La", 0.0473, 0.1287, 0.6462], ["La", 0.7285, 0.4171, 0.7215], ["H", 0.518, 0.9158, 0.2708], ["H", 0.2556, 0.9416, 0.2943], ["H", 0.8801, 0.5855, 0.2588], ["H", 0.7622, 0.5876, 0.2248], ["H", 0.0688, 0.8405, 0.9195], ["H", 0.9158, 0.3504, 0.9232], ["H", 0.1471, 0.898, 0.8432], ["H", 0.0744, 0.125, 0.9174]]}, "definitions": "The barrier for holes is the channel's valence edge less the insulator's, and that for electrons is the insulator's conduction edge less the channel's. By our own rule, the glass's valence edge passes over one filled level for every 20 anions, which in oxides usually puts it 0.2 to 0.7 eV under the highest, and with nitrogen can put it further. Its conduction edge passes over up to as many empty levels that are spread over fewer than ten atoms.", "notes_on_the_results": {"caveats": ["Half or more of this design's stacks partly crystallised, so its mean barriers aren't those of a wholly amorphous insulator."]}, "run_times": ["r²SCAN and HSE06 on the channel in our DFT code, 2 runs (3 to 12 atoms): 22 to 28 s each on 16 vCPUs (AMD EPYC, Intel Xeon).", "melt, quench and vibrations of the glass with PET-MAD, 6 runs (98 atoms): 1,840 to 1,894 s each on 4 vCPUs (AMD EPYC).", "r²SCAN relaxation of the glass in our DFT code, 6 runs (98 atoms): 285 to 915 s each on 16 vCPUs (AMD EPYC, Intel Xeon).", "levels of the glass in our DFT code, once with HSE06 and twice with dielectric-dependent PBE0, 6 runs (98 atoms): 290 to 583 s each on 16 vCPUs (AMD EPYC).", "melt and quench of the film with PET-MAD, 16 runs (118 atoms): 759 to 1,712 s each on 4 vCPUs (AMD EPYC, Intel Xeon).", "relaxation of the sheet on the film with PET-MAD and D3, 16 runs (154 atoms): 319 to 630 s each on 4 vCPUs (AMD EPYC, Intel Xeon).", "r²SCAN+rVV10 relaxation of the stack in our DFT code, 16 runs (154 atoms): 95 to 404 s each on 16 vCPUs (AMD EPYC, Intel Xeon)."]}